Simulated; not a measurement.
{"formula": "DyFe2Si2", "space_group": "I4/mmm", "property": "orbital make-up of the electronic states", "method": {"name": "r²SCAN, with Löwdin's projections of the states", "program": "our DFT code", "known_error": "In our tests on 61 crystals, our DFT code and VASP agreed within 0.05 eV on a centre and 1 point on a share nine times in ten, but another choice of orbitals often changes a share by 10 to 60% of itself, and typically moves a centre by 0.1 eV, or by 0.3 for an early metal's d and 0.7 for a metal's p."}, "notes": ["Our DFT code projects the states on free atoms' orbitals, made orthogonal by Löwdin's method, and our own script averages over energy, so counts and shares are approximate.", "A shell's centre is the mean energy of the middle 80% of its filled states, over all its element's atoms, and its marks are the means around their 10% and 90% points. Its count includes its share of the bonds, so a formally empty shell has one too.", "Energies are from the Fermi level, and states are counted down to −12 eV, or −17 for Dy 5d and Si 3p. A shell may have gaps between its marks, so its centre is a mean and needn't be a level. Weight in a distant band can pull a mark far out, and the centre too.", "Densities of states are of both spins, and are converged to about 5%, except beside narrow peaks and in dips. Those at the Fermi level are averaged over about 0.1 eV, so beside a steep edge they take in its tail.", "The rest of the states lies in shells that aren't named, such as most elements' outer s, or in no orbital, as between the atoms. Most metals' empty p shells aren't projected on, so their neighbours' counts and shares take in part of that weight.", "The d shell of Dy is wide enough to take in part of the neighbours' states, so its weight in the filled states and at the Fermi level can be too high.", "The remaining notes are on the crystal's structure and ground state.", "Dy is calculated as trivalent, with its 4f electrons held in the core, so their moment and levels are left out. Its PAW file is pslibrary's, regenerated with an added f projector that was set by agreement with VASP.", "r²SCAN can give a metal moments that are too large, or that the real one lacks, and can choose the wrong order."], "structure": {"cell": {"a": 3.855, "c": 10.438}, "sites": [["Dy", "2a", 0, 0, 0], ["Fe", "4d", 0, 0.5, 0.25], ["Si", "4e", 0, 0, 0.3859]], "relaxed_in": "r²SCAN", "starting_structure": "a calculated one from the Materials Project"}, "values": {"filled_shells": {"Dy 5d": {"electrons_per_atom": 2.4, "centre_eV": -2.91, "lower_mark_eV": -8.2, "upper_mark_eV": -0.5}, "Fe 3d": {"electrons_per_atom": 6.8, "centre_eV": -2.77, "lower_mark_eV": -4.5, "upper_mark_eV": -0.8}, "Si 3p": {"electrons_per_atom": 3.1, "centre_eV": -3.48, "lower_mark_eV": -6.4, "upper_mark_eV": -1.1}}, "states_at_the_fermi_level_per_eV_per_atom": 0.27, "mean_states_per_eV_per_atom_in_ranges_from_the_fermi_level": {"−1.5 to 0 eV": 0.67, "−0.3 to 0 eV": 0.32, "0 to 0.3 eV": 0.33, "0 to 1.5 eV": 0.65}, "shares_at_the_fermi_level_percent": {"Fe 3d": 46, "Dy 5d": 24, "Si 3p": 21, "the rest": 9}, "states_at_the_fermi_level_per_eV_per_atom_of_its_element": {"Dy 5d": 0.32, "Fe 3d": 0.31, "Si 3p": 0.14}}, "ground_state": {"method": "r²SCAN", "program": "our DFT code", "energy_above_hull_meV_per_atom": 0, "magnetic_order_without_4f_moments": "ferromagnetic"}, "notes_on_the_results": {"notes": ["Within 1.5 eV of the Fermi level the density of states, per eV and atom and averaged over about 0.1 eV, is highest (1.30) at +0.95 eV. It stays above half of that from +0.73 to +1.23 eV. Within 1.5 eV of the Fermi level it is lowest (0.27) at −0.05 eV."]}, "run_times": {"this_property": ["Our DFT code, r²SCAN single point with density of states (5 atoms, 10×10×10 k-mesh, 18×18×18 k-mesh for the density of states, spin-polarised): 21 s on 16 vCPUs (AMD EPYC)."]}}